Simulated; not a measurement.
{"formula": "BaCdS2", "space_group": "Pnma", "property": "phonon spectrum", "method": {"name": "harmonic phonons by finite displacements in r²SCAN+rVV10", "program": "The DFT code for the forces and phonopy 4.13 for the interpolation, with our own scripts for the force constants and sums", "known_error": "In our tests of r²SCAN on insulators without moments, the highest optical frequency at Γ, without any longitudinal shift, was typically 1.3% from the measured one (91 crystals) and the entropy at 298 K 1.2% (62), with nine in ten within about 6 and 4%, but one soft polar mode was 30% too low."}, "notes": ["The force constants are from frozen waves at 8 distinct wavevectors, on a superlattice that is at least 8 Å across.", "The LO–TO splitting is from Born charges and ε∞ found by perturbation theory with r²SCAN.", "The optical frequencies at Γ are without the shift of the longitudinal modes.", "On a superlattice under 10 Å across the displacements may be off by 5% or more, since it has few of the long waves on which they rest.", "The sums over the modes are given whether or not the crystal survives to each temperature, and leave out anharmonicity and thermal expansion.", "An instability between the calculated wavevectors could be missed, as could a weak one to a uniform strain.", "The Debye temperature is that of a Debye spectrum with the same mean frequency, and can lie far from the usual one, which rests on the sound waves.", "The dispersion's lines are in the reciprocal axes of the conventional cell, and run from Γ up to the wave that doubles the primitive cell. A point with * is interpolated, which is least sure for the lowest branches, and can make a real mode imaginary. At ζ = 0 the longitudinal modes have their shift for that direction. On a superlattice under 10 Å across, a low mode with * can be off by half or more, as one was in our test of HfVGe.", "Wavevectors q are in the reciprocal axes of the conventional cell.", "The remaining notes are on the crystal's structure and ground state.", "The gap in r²SCAN+rVV10 is typically 20 to 30% too narrow, by our tests."], "caution": "The crystal's structure or ground state is in some doubt; see the notes after the results.", "values": {"has_imaginary_modes": false, "highest_frequency_cm-1": 319, "optical_frequencies_at_gamma_cm-1": [23, 29, 35, 45, 49, 52, 59, 64, 65, 68, 72, 73, 78, 83, 85, 86, 92, 93, 109, 110, 119, 124, 136, 149, 159, 159, 172, 177, 178, 191, 194, 209, 219, 223, 235, 238, 239, 250, 250, 254, 254, 264, 266, 310, 317], "highest_longitudinal_frequency_at_gamma_cm-1": 319, "frequencies_at_zone_boundary_cm-1": {"q = (0, 0, 1/2)": [17, 17, 29, 29, 40, 40, 47, 47, 51, 51, 61, 61, 67, 67, 78, 78, 81, 81, 85, 85, 110, 110, 118, 118, 137, 137, 159, 159, 160, 160, 178, 178, 193, 193, 221, 221, 238, 238, 242, 242, 250, 250, 261, 261, 266, 266, 318, 318], "q = (1/2, 0, 0)": [33, 33, 40, 40, 48, 48, 56, 56, 59, 59, 61, 61, 68, 68, 74, 74, 81, 81, 95, 95, 106, 106, 109, 109, 129, 129, 169, 169, 170, 170, 172, 172, 211, 211, 215, 215, 240, 240, 241, 241, 249, 249, 251, 251, 292, 292, 299, 299], "q = (0, 1/2, 0)": [34, 34, 36, 36, 69, 69, 72, 72, 76, 76, 78, 78, 84, 84, 86, 86, 96, 96, 97, 97, 116, 116, 132, 132, 136, 136, 142, 142, 188, 188, 190, 190, 209, 209, 214, 214, 229, 229, 231, 231, 238, 238, 284, 284, 298, 298, 304, 304], "q = (0, 1/2, 1/2)": [34, 34, 36, 36, 69, 69, 72, 72, 76, 76, 78, 78, 84, 84, 86, 86, 92, 92, 106, 106, 109, 109, 131, 131, 140, 140, 141, 141, 187, 187, 190, 190, 209, 209, 216, 216, 224, 224, 234, 234, 238, 238, 284, 284, 298, 298, 304, 304], "q = (1/2, 1/2, 0)": [34, 34, 34, 34, 61, 61, 61, 61, 77, 77, 77, 77, 87, 87, 87, 87, 103, 103, 103, 103, 126, 126, 126, 126, 135, 135, 135, 135, 197, 197, 197, 197, 208, 208, 208, 208, 231, 231, 231, 231, 268, 268, 268, 268, 298, 298, 298, 298], "q = (1/2, 1/2, 1/2)": [34, 34, 34, 34, 61, 61, 61, 61, 78, 78, 78, 78, 86, 86, 86, 86, 103, 103, 103, 103, 126, 126, 126, 126, 135, 135, 135, 135, 199, 199, 199, 199, 207, 207, 207, 207, 231, 231, 231, 231, 268, 268, 268, 268, 298, 298, 298, 298], "q = (1/2, 0, 1/2)": [35, 35, 36, 36, 49, 49, 55, 55, 56, 56, 56, 56, 70, 70, 73, 73, 86, 86, 94, 94, 108, 108, 109, 109, 132, 132, 167, 167, 169, 169, 170, 170, 211, 211, 215, 215, 241, 241, 241, 241, 249, 249, 252, 252, 294, 294, 296, 296]}, "dispersion_cm-1": {"(ζ, 0, 0)": {"ζ = 0": [0, 0, 0, 23, 29, 45, 49, 52, 55, 59, 64, 65, 68, 72, 73, 78, 85, 86, 89, 92, 103, 109, 110, 119, 124, 149, 150, 159, 159, 172, 177, 178, 194, 209, 219, 220, 223, 238, 239, 247, 250, 250, 254, 254, 266, 291, 310, 317], "ζ = 1/4*": [19, 26, 32, 33, 42, 50, 52, 53, 55, 59, 61, 64, 65, 69, 71, 80, 81, 87, 93, 96, 98, 101, 114, 121, 123, 137, 162, 163, 163, 173, 175, 176, 202, 209, 217, 218, 233, 239, 240, 243, 249, 250, 250, 261, 268, 292, 306, 310], "ζ = 1/2": [33, 33, 40, 40, 48, 48, 56, 56, 59, 59, 61, 61, 68, 68, 74, 74, 81, 81, 95, 95, 106, 106, 109, 109, 129, 129, 169, 169, 170, 170, 172, 172, 211, 211, 215, 215, 240, 240, 241, 241, 249, 249, 251, 251, 292, 292, 299, 299]}, "(0, ζ, 0)": {"ζ = 0": [0, 0, 0, 23, 29, 35, 45, 49, 52, 59, 64, 65, 68, 72, 73, 78, 83, 85, 86, 92, 93, 109, 110, 119, 124, 136, 149, 159, 159, 172, 178, 191, 194, 203, 209, 219, 223, 235, 238, 250, 250, 254, 254, 264, 266, 301, 310, 317], "ζ = 1/4*": [25, 25, 28, 42, 48, 56, 57, 63, 65, 70, 73, 79, 80, 87, 87, 91, 92, 96, 96, 99, 107, 109, 110, 112, 118, 131, 143, 160, 176, 178, 188, 192, 197, 210, 211, 218, 224, 231, 238, 241, 244, 249, 268, 273, 276, 302, 306, 311], "ζ = 1/2": [34, 34, 36, 36, 69, 69, 72, 72, 76, 76, 78, 78, 84, 84, 86, 86, 96, 96, 97, 97, 116, 116, 132, 132, 136, 136, 142, 142, 188, 188, 190, 190, 209, 209, 214, 214, 229, 229, 231, 231, 238, 238, 284, 284, 298, 298, 304, 304]}, "(0, 0, ζ)": {"ζ = 0": [0, 0, 0, 23, 35, 45, 47, 49, 52, 59, 64, 65, 68, 72, 73, 78, 83, 85, 86, 92, 93, 109, 115, 124, 136, 140, 149, 159, 159, 172, 177, 178, 191, 194, 219, 223, 235, 238, 239, 250, 250, 253, 254, 264, 266, 267, 317, 319], "ζ = 1/4*": [10, 15, 19, 26, 37, 41, 46, 46, 55, 57, 64, 65, 68, 68, 72, 77, 82, 85, 86, 86, 103, 112, 114, 122, 136, 139, 152, 159, 159, 168, 177, 178, 191, 193, 220, 223, 237, 238, 239, 248, 250, 250, 258, 264, 266, 267, 317, 319], "ζ = 1/2": [17, 17, 29, 29, 40, 40, 47, 47, 51, 51, 61, 61, 67, 67, 78, 78, 81, 81, 85, 85, 110, 110, 118, 118, 137, 137, 159, 159, 160, 160, 178, 178, 193, 193, 221, 221, 238, 238, 242, 242, 250, 250, 261, 261, 266, 266, 318, 318]}}, "density_of_states": {"bin_width_cm-1": 20, "percent_of_modes": [0, 8, 5, 14, 11, 9, 6, 3, 3, 6, 7, 7, 6, 4, 5, 3]}, "mean_frequency_cm-1": 148, "mean_frequency_by_element_cm-1": {"Ba": 89, "Cd": 90, "S": 206}, "debye_temperature_of_the_mean_frequency_K": 284, "widest_gap_cm-1": 0, "zero_point_energy_meV_per_atom": 27.5, "vibrational_free_energy_meV_per_atom": {"50 K": 26, "100 K": 20, "200 K": -4, "298 K": -39, "600 K": -190, "1000 K": -450}, "vibrational_entropy_J_per_K_mol_atoms": {"50 K": 6.6, "100 K": 15.9, "200 K": 29.8, "298 K": 38.9, "600 K": 55.9, "1000 K": 68.5}, "isochoric_heat_capacity_J_per_K_mol_atoms": {"50 K": 9.8, "100 K": 17.1, "200 K": 22.2, "298 K": 23.6, "600 K": 24.6, "1000 K": 24.8}, "isochoric_specific_heat_at_298_K_J_per_g_K": 0.301, "mean_on_site_force_constant_N_per_m": {"Ba": 75, "Cd": 83, "S": 88}, "rms_displacement_along_one_axis_at_298_K_Å": {"Ba": 0.104, "Cd": 0.161, "S": 0.111}, "rms_displacement_along_one_axis_at_0_K_Å": {"Ba": 0.04, "Cd": 0.051, "S": 0.056}, "rms_displacement_by_axis_at_298_K_Å": {"Ba": {"a": 0.11, "b": 0.093, "c": 0.109}, "Cd": {"a": 0.192, "b": 0.113, "c": 0.167}, "S": {"a": 0.123, "b": 0.102, "c": 0.106}}}, "structure": {"cell": {"a": 7.245, "b": 4.188, "c": 13.873}, "sites": [["Ba", "4c", 0.1296, 0.25, 0.142], ["Cd", "4c", 0.3866, 0.25, 0.8915], ["S", "4c", 0.1113, 0.25, 0.7452], ["S", "4c", 0.233, 0.25, 0.4762]], "relaxed_in": "r²SCAN+rVV10", "starting_structure": "a calculated one from the Materials Project"}, "ground_state": {"method": "r²SCAN+rVV10", "program": "dft", "energy_above_hull_meV_per_atom": 12, "magnetic_order": "none"}, "notes_on_the_results": {"notes": ["The zone's boundary is listed only where a wave doubles the cell. The softest mode there has 55% of its kinetic energy on Cd, 33% on Ba and 13% on S, and moves the atoms mostly along a. Cd moves furthest.", "The spectrum has no gap wider than 6 cm⁻¹.", "The remaining notes are on the crystal's structure and ground state.", "The crystal's relaxation moved far from the starting structure.", "Learned potentials relaxed some other structures of this formula and put them higher, and DFT didn't calculate them, so one may still be lower."]}, "run_times": {"this_property": ["r²SCAN+rVV10 single point (16 atoms, 64 k-points): 26 s on 4 vCPUs (Intel Xeon).", "r²SCAN+rVV10 single point, 64 runs: from 11 s (16 atoms, 64 k-points) to 53 s (32 atoms, 32 k-points) on 16 vCPUs, summing to 28 min.", "r²SCAN DFPT permittivity and Born charges with their ground state (16 atoms, 32 k-points, further k-points of its own for the field's response): 44 s on 16 vCPUs (AMD EPYC).", "phonopy, phonon spectrum and thermal properties from given force constants (16 atoms): 4 s on 4 vCPUs (Intel Xeon).", "phonopy, phonon density of states from given force constants (16 atoms): 2 s on 4 vCPUs (Intel Xeon).", "phonopy, phonon dispersion from given force constants (16 atoms): 2 s on 4 vCPUs (Intel Xeon).", "Together these used 7.6 vCPU-hours."]}}